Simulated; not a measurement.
{"formula": "Zn2Sn2As3N", "space_group": "C2", "property": "point defect", "of": {"defect": "interstitial H"}, "method": {"name": "HSE06 supercell at one k-point, with the atoms held where r²SCAN left them after a search in PBEsol, and corrected for its size", "program": "VASP 6.6.1, with our DFT code for the band gap and the permittivities, and pydefect 0.10.1 for the correction", "known_error": "Hydrogen's levels were 0.09 eV from measured ones on average in eight semiconductors; those tests had no host whose gap r²SCAN closes."}, "notes": ["Charges from +1 to −1 were calculated, in a supercell of 48 atoms whose images lie 10.5 Å apart. There, at one mean-value k-point, away from Γ, VASP relaxed eleven defect structures with PBEsol, and then, with r²SCAN, the best at each charge that the defect held. A relaxation stops, often at its first step in the second functional, once it is predicted to gain under 4 meV more in the first or 8 meV in the second, and that gain is counted. One that runs out of steps may have up to 50 meV left. The size correction (after Kumagai and Oba) uses a static permittivity of 16 to 21 by axis, from our DFT code's perturbation theory with r²SCAN. That functional gives this crystal next to no gap, so the permittivity is a rough one, from a coarse k-mesh that avoids the points of high symmetry.", "A shallow level's depth isn't the hybrid's own, since the model takes its mass and permittivity from the study in r²SCAN.", "The values leave out spin–orbit coupling."], "caution": "Some of these results are doubtful; see the notes after them.", "structure": {"cell": {"a": 12.356, "b": 5.621, "c": 5.576, "beta": 116.45}, "sites": [["Zn", "4c", 0.1066, 0, 0.8103], ["Sn", "4c", 0.1169, 0.4271, 0.3949], ["As", "2a", 0, 0.7284, 0], ["As", "4c", 0.2488, 0.7098, 0.7829], ["N", "2b", 0, 0.2142, 0.5]], "relaxed_in": "r²SCAN", "starting_structure": "a calculated one from the Open Quantum Materials Database"}, "values": {"host_band_gap_eV": 0.28, "stable_charges": [1, 0], "transition_levels": [{"charges": "+1/0", "above_valence_band_eV": 0.28, "below_conduction_band_eV": 0.0, "kind": "shallow donor"}]}, "ground_state": {"method": "r²SCAN", "program": "our DFT code", "energy_above_hull_meV_per_atom": 92, "magnetic_order": "none"}, "notes_on_the_results": {"notes": ["VASP then ran HSE06 on two of the defect's structures and on the perfect cell, with the atoms held. Those are the states that were stable in r²SCAN or might become so, and the hybrid hasn't tested any other charge. The valence-band top is the perfect cell's highest level, moved by r²SCAN's step from its k-point to the true top, and the gap of 0.3 eV is HSE06's by our DFT code.", "As the Fermi level rises through the gap, the defect's charge goes from +1 to 0. (+1/0) is shallow: no deeper state of its electron was found, and a hydrogen-like model with a calculated band mass of 0.072 free-electron masses binds it by under 0.01 eV. No negative state was found to be stable in the gap.", "Counting from the valence-band top, the study from r²SCAN's energies, in the same gap, has (+1/0) shallow, under 0.01 eV from the conduction-band bottom by a hydrogen-like model.", "At a charge of +1, it has 1 N at 1.03 Å, and one Zn atom has moved 1.0 Å away from it.", "In HSE06 some of the charge is in a band at a charge of 0, so that state is left out.", "These further numbers aren't settled. A state at a charge of 0 isn't counted, since some of the charge is in a band. If it is counted, then by HSE06's own states, at +1 and 0, (+1/0) lies 0.85 eV inside the conduction band. The energy of so spread an electron depends on the cell. At its one k-point, the perfect crystal's lowest empty level lies 1.12 eV above the conduction-band bottom, and the electron gains up to 0.13 eV by exchange with itself.", "Only its likeliest places were calculated, so a lower one may have been missed. With so narrow a gap in r²SCAN the bands are far from parabolic, so the band mass is rough, and so is a shallow level's depth. Only the nearest neighbours are listed, so longer bonds may be left out.", "In r²SCAN the crystal's bands meet or nearly do, so its step to the valence-band top is rough.", "The remaining notes are on the crystal's structure and ground state.", "The ground state's bands, in r²SCAN, touch or overlap only slightly, and that functional can close a real gap."]}, "run_times": {"this_property": ["Our DFT code, r²SCAN single point (8 atoms, 48 k-points): 9 s on 4 vCPUs (Intel Xeon Platinum 8488C).", "Our DFT code, HSE06 single point with band energies, 3 runs (8 atoms, 5×5×5 k-mesh): from 2.7 min (bands at 2 k-points) to 3.3 min (bands at 5 k-points) on 16 vCPUs (AMD EPYC), summing to 9.0 min.", "Our DFT code, r²SCAN single point with band energies (8 atoms, 135 k-points, bands at 4 k-points): 19 s on 4 vCPUs (Intel Xeon Platinum 8488C).", "Our DFT code, r²SCAN DFPT permittivity and Born charges with their ground state (8 atoms, 48 k-points): 7.2 min on 4 vCPUs (AMD EPYC).", "Our DFT code, r²SCAN DFPT Γ-point phonons with their ground state (8 atoms, 48 k-points): 38 min on 4 vCPUs (Intel Xeon 6975P-C).", "pydefect, finite-size charge corrections, 12 runs: 2 to 3 s each on 4 vCPUs, summing to 26 s.", "Its runs, timed or not, include those on the perfect crystal, and the semilocal search for the defect's structures."]}}